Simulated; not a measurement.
{"formula": "Ag2InGeS4", "space_group": "I-4", "property": "electric field gradients and quadrupole couplings", "method": {"name": "r²SCAN", "program": "dft", "known_error": "In our tests on 74 crystals, 83 quadrupole couplings of various elements lay typically 10% from the measured ones, and within 25% four times in five, though small ones can be far off."}, "notes": ["The gradients are for atoms at rest. Vzz is the tensor's principal value of largest size. A coupling is the size of eQVzz/h, for the isotope's tabulated quadrupole moment Q (Stone, IAEA, INDC(NDS)-0833, 2021). A site's number counts its element's sites in the structure's order.", "Spin–orbit coupling is left out, which can move the gradients at and beside In. In our tests it moved some heavy elements' by next to nothing, and Bi's in Bi₂Se₃ by over half."], "caution": "Some of these results are doubtful; see the notes after them.", "structure": {"cell": {"a": 5.846, "c": 11.248}, "sites": [["Ag", "2a", 0, 0, 0], ["Ag", "2c", 0, 0.5, 0.25], ["In", "2b", 0, 0, 0.5], ["Ge", "2d", 0, 0.5, 0.75], ["S", "8g", 0.2339, 0.2564, 0.6289]], "relaxed_in": "r²SCAN", "starting_structure": "a calculated one from the Alexandria database"}, "values": {"sites": {"Ag1": {"Vzz_1e21_V_per_m2": 1.01, "asymmetry": 0.0}, "Ag2": {"Vzz_1e21_V_per_m2": 3.88, "asymmetry": 0.0}, "In": {"Vzz_1e21_V_per_m2": -0.9, "asymmetry": 0.0, "Vzz_axis": "along c", "isotope": "115In", "quadrupole_coupling_size_MHz": 16.7, "highest_NQR_line_MHz": 2.79}, "Ge": {"Vzz_1e21_V_per_m2": -0.43, "asymmetry": 0.0, "isotope": "73Ge", "quadrupole_coupling_size_MHz": 2.05, "highest_NQR_line_MHz": 0.342}, "S": {"Vzz_1e21_V_per_m2": 8.75, "asymmetry": 0.93, "isotope": "33S", "quadrupole_coupling_size_MHz": 14.7, "highest_NQR_line_MHz": 8.34}}}, "ground_state": {"method": "r²SCAN", "program": "dft", "energy_above_hull_meV_per_atom": 108, "magnetic_order": "none"}, "notes_on_the_results": {"notes": ["By Löwdin's projections, In's p orbital along the axis of Vzz holds 0.51 electrons, and the two across it 0.51 each on average. These counts move charge from anions to cations, so they compare only between sites with like neighbours, and to about 0.03 electron. In our tests an imbalance of under 0.2 electron followed the gradient poorly.", "At Ag1, Ag2, Ge and S, a coarser mesh of k-points may change the gradient by up to a quarter, or by 0.04 × 10²¹ V/m² where it is small.", "Where the asymmetry is near 1, Vzz's sign and axis say little."]}, "run_times": {"this_property": ["r²SCAN single point with electric field gradients, 2 runs (8 atoms): 10 s (972 k-points) and 27 s (2,000 k-points) on 16 vCPUs (AMD EPYC).", "r²SCAN single point (8 atoms, 432 k-points): 29 s on 4 vCPUs (AMD EPYC).", "Together these used 12 vCPU-minutes."]}}